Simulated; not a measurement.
{"material": "monolayer ZrS₂ on HfN(100)", "family": "contacts to monolayer semiconductors", "design": {"channel": "ZrS2", "contact": "HfN", "face": null}, "system": "monolayer ZrS₂ on HfN(100)", "channel": "ZrS₂", "contact": "HfN", "contact_structure": "rock salt", "contact_face": "(100)", "method": "One unstrained sheet on a slab of the contact, relaxed in r²SCAN+rVV10 by our DFT code, with 0.1 eV of Gaussian smearing, from a structure that the learned potential PET-MAD had chosen and relaxed. The free sheet's HSE06 band edges, with spin–orbit shifts from r²SCAN in VASP, are placed by the electrostatic potential at the sheet's innermost atoms. The values are the cells' weighted mean.", "check_against_measurements": {"summary": "Against published spectra of 18 monolayers on clean conductors (such as those of Bruix et al.), hole barriers were 0.20 eV off (root mean square, and 0.64 at worst), and the change from one channel to another 0.13 eV off, while three monolayer transistors' electron barriers (Xing et al. and Liu et al.) were 0.16 to 0.63 eV under the calculated ones. The change from one contact to another is much less sure: in those spectra it was 0.23 eV off, no better than predicting no change (0.20), and in devices, mostly of thicker flakes that were calculated as one sheet, it was 0.34 eV off against 0.42, a gain that rests on one laboratory's series, with only 5 of 14 large calculated changes measured at half their size or more. One more measured contact gave no result, as its relaxation didn't settle. A later comparison, with one spectrum each of MoSSe, WSSe, PtTe₂, phosphorene, arsenene and PbI₂ (such as that of Sakano et al.), was worse: their hole barriers were 0.38 eV off (0.73 for phosphorene), and a change of channel 0.41 eV, against 0.73 for predicting none. Beyond those, only the dichalcogenides of Mo and W, PtSe₂, InSe and GaSe were compared. The other properties, the metallic compounds and most of the other contacts weren't.", "properties": {"electron barrier": {"bar": "missed, with an error of 0.23 eV in a change of contact in spectra, against 0.20 for predicting no change, though it met the bar in devices and, over all the spectra, for a change of channel", "least_change_taken_as_resolved": "0.45 eV"}, "hole barrier": {"bar": "missed, with an error of 0.23 eV in a change of contact in spectra, against 0.20 for predicting no change, though it met the bar in devices and, over all the spectra, for a change of channel", "least_change_taken_as_resolved": "0.45 eV"}}, "failed": {"a barrier's change between two contacts, against spectra": "an error in a change of 0.23 eV, against a bar of 0.40 and 0.20 for predicting no change, though it beat that against devices"}}, "limits": "This is an ideal, clean and static contact to an undoped sheet, unlike a metal that is evaporated straight onto one. The free sheet's edges are moved rigidly, which leaves out the contact's screening of the gap and the mixing of their states. Barriers read from transistors can be far lower. Only pure Fe, Co and Ni have spin, and no charge density wave is looked for, though a contact's free top layer can relax into one. The sheet can shift one thin slab's work function by up to about 0.3 eV.", "caution": "Some of these results are doubtful; see the notes after them.", "definitions": "The electron barrier is the sheet's conduction edge less the Fermi level, and the hole barrier the Fermi level less its valence edge. The spacing is between the two facing planes of atoms. The work of separation parts the two without letting either relax.", "free_sheet": {"structure": "1T", "lattice_A": [3.678, 3.678], "ionisation_energy_eV": 7.059, "electron_affinity_eV": 5.073}, "values": {"electron_barrier_eV": 0.312, "hole_barrier_eV": 1.674, "work_function_of_slab_underside_eV": 2.244, "vacuum_level_change_on_adding_sheet_eV": 2.954, "rigid_work_of_separation_J_per_m2": 2.174, "spacing_between_outer_planes_A": 2.59}, "cells": [{"contact_thickness": "4 planes", "contact_strains": [0.0081, -0.0022], "area_A2": 82.01, "weight": 0.5, "values": {"electron_barrier_eV": 0.324, "hole_barrier_eV": 1.662, "work_function_of_slab_underside_eV": 2.218, "vacuum_level_change_on_adding_sheet_eV": 2.989, "rigid_work_of_separation_J_per_m2": 2.287, "spacing_between_outer_planes_A": 2.575}, "largest_force_eV_per_A": 0.014, "structure_from_learned_potential": {"cell_A": [[-0.0, 6.371, 0.0], [-12.873, -3.185, 0.0], [0.0, 0.0, 26.449]], "symbols": ["Zr", "S", "S", "Zr", "S", "S", "Zr", "S", "S", "Zr", "S", "S", "Zr", "S", "S", "Zr", "S", "S", "Zr", "S", "S", "Hf", "Hf", "Hf", "Hf", "Hf", "Hf", "Hf", "Hf", "N", "N", "N", "N", "N", "N", "N", "N", "Hf", "Hf", "Hf", "Hf", "Hf", "Hf", "Hf", "Hf", "N", "N", "N", "N", "N", "N", "N", "N", "Hf", "Hf", "Hf", "Hf", "Hf", "Hf", "Hf", "Hf", "N", "N", "N", "N", "N", "N", "N", "N", "Hf", "Hf", "Hf", "Hf", "Hf", "Hf", "Hf", "Hf", "N", "N", "N", "N", "N", "N", "N", "N"], "positions_A": [[-23.652, 2.122, 18.045], [-23.688, 4.272, 19.429], [-21.883, 3.193, 16.489], [-19.98, 2.128, 18.017], [-20.002, 4.248, 19.449], [-18.206, 3.215, 16.455], [-21.834, 5.314, 18.019], [-21.813, 7.435, 19.448], [-19.933, 6.377, 16.492], [-16.31, 2.134, 17.97], [-16.313, 4.227, 19.437], [-14.47, 3.223, 16.431], [-18.162, 5.306, 18.047], [-18.129, 7.458, 19.429], [-16.292, 6.348, 16.499], [-12.633, 2.135, 17.971], [-12.629, 4.228, 19.437], [-10.734, 3.214, 16.458], [-14.47, 5.306, 18.051], [-14.472, 7.468, 19.412], [-12.653, 6.349, 16.499], [-0.026, 0.0, 13.884], [-3.193, 0.0, 13.884], [-6.386, -0.001, 13.888], [-9.611, -0.0, 13.882], [0.02, 3.186, 13.877], [-3.232, 3.186, 13.877], [-6.476, 3.185, 13.882], [-9.704, 3.184, 13.887], [-11.265, -1.581, 13.804], [-1.606, 1.614, 13.793], [-4.821, 1.605, 13.803], [-8.042, 1.592, 13.816], [-11.264, 1.581, 13.812], [-1.606, 4.76, 13.805], [-4.822, 4.766, 13.811], [-8.043, -1.595, 13.815], [-11.264, 1.593, 11.568], [-1.609, 4.778, 11.568], [-4.828, 4.778, 11.568], [-8.046, -1.593, 11.568], [-11.264, -1.593, 11.568], [-1.609, 1.593, 11.568], [-4.828, 1.593, 11.568], [-8.046, 1.593, 11.568], [-9.655, 3.185, 11.694], [-12.873, -3.185, 11.694], [-3.218, 0.0, 11.694], [-6.437, 0.0, 11.694], [-9.655, 0.0, 11.694], [-12.873, 0.0, 11.694], [-3.218, 3.185, 11.694], [-6.437, 3.185, 11.694], [-9.655, 0.0, 9.37], [0.0, 3.185, 9.37], [-3.218, 3.185, 9.37], [-6.437, 3.185, 9.37], [-9.655, 3.185, 9.37], [0.0, 0.0, 9.37], [-3.218, 0.0, 9.37], [-6.437, 0.0, 9.37], [-8.046, 1.593, 9.29], [-11.264, 1.593, 9.29], [-1.609, 4.778, 9.29], [-4.828, 4.778, 9.29], [-8.046, -1.593, 9.29], [-11.264, -1.593, 9.29], [-1.609, 1.593, 9.29], [-4.828, 1.593, 9.29], [-8.046, -1.593, 7.183], [-11.264, -1.593, 7.183], [-1.609, 1.593, 7.183], [-4.828, 1.593, 7.183], [-8.046, 1.593, 7.183], [-11.264, 1.593, 7.183], [-1.609, 4.778, 7.183], [-4.828, 4.778, 7.183], [-6.437, 0.0, 7.0], [-9.655, 0.0, 7.0], [0.0, 3.185, 7.0], [-3.218, 3.185, 7.0], [-6.437, 3.185, 7.0], [-9.655, 3.185, 7.0], [0.0, 6.371, 7.0], [-3.218, 0.0, 7.0]]}, "structure_after_dft": {"cell_A": [[-0.0, 6.371, 0.0], [-12.873, -3.185, 0.0], [0.0, 0.0, 26.449]], "symbols": ["Zr", "S", "S", "Zr", "S", "S", "Zr", "S", "S", "Zr", "S", "S", "Zr", "S", "S", "Zr", "S", "S", "Zr", "S", "S", "Hf", "Hf", "Hf", "Hf", "Hf", "Hf", "Hf", "Hf", "N", "N", "N", "N", "N", "N", "N", "N", "Hf", "Hf", "Hf", "Hf", "Hf", "Hf", "Hf", "Hf", "N", "N", "N", "N", "N", "N", "N", "N", "Hf", "Hf", "Hf", "Hf", "Hf", "Hf", "Hf", "Hf", "N", "N", "N", "N", "N", "N", "N", "N", "Hf", "Hf", "Hf", "Hf", "Hf", "Hf", "Hf", "Hf", "N", "N", "N", "N", "N", "N", "N", "N"], "positions_A": [[-23.649, 2.107, 18.02], [-23.694, 4.267, 19.389], [-21.856, 3.174, 16.446], [-19.97, 2.113, 17.979], [-20.005, 4.242, 19.412], [-18.184, 3.21, 16.396], [-21.848, 5.298, 17.981], [-21.81, 7.428, 19.412], [-19.961, 6.357, 16.448], [-16.302, 2.108, 17.903], [-16.312, 4.214, 19.392], [-14.471, 3.221, 16.352], [-18.168, 5.292, 18.02], [-18.122, 7.452, 19.386], [-16.305, 6.31, 16.456], [-12.642, 2.109, 17.905], [-12.629, 4.214, 19.394], [-10.758, 3.209, 16.399], [-14.471, 5.286, 18.019], [-14.472, 7.458, 19.361], [-12.638, 6.311, 16.456], [-0.014, 0.0, 13.937], [-3.206, 0.0, 13.938], [-6.419, 0.004, 13.917], [-9.645, 0.006, 13.905], [0.003, 3.192, 13.894], [-3.222, 3.192, 13.894], [-6.447, 3.191, 13.904], [-9.673, 3.189, 13.916], [-11.268, -1.576, 13.778], [-1.61, 1.622, 13.77], [-4.825, 1.61, 13.777], [-8.045, 1.593, 13.787], [-11.266, 1.58, 13.785], [-1.61, 4.758, 13.778], [-4.826, 4.764, 13.784], [-8.047, -1.593, 13.786], [-11.264, 1.593, 11.555], [-1.609, 4.778, 11.555], [-4.828, 4.778, 11.555], [-8.046, -1.593, 11.555], [-11.264, -1.593, 11.555], [-1.609, 1.593, 11.555], [-4.828, 1.593, 11.555], [-8.046, 1.593, 11.555], [-9.655, 3.185, 11.737], [-12.873, -3.185, 11.737], [-3.218, 0.0, 11.737], [-6.437, 0.0, 11.737], [-9.655, 0.0, 11.737], [-12.873, 0.0, 11.737], [-3.218, 3.185, 11.737], [-6.437, 3.185, 11.737], [-9.655, 0.0, 9.418], [0.0, 3.185, 9.418], [-3.218, 3.185, 9.418], [-6.437, 3.185, 9.418], [-9.655, 3.185, 9.418], [0.0, 0.0, 9.418], [-3.218, 0.0, 9.418], [-6.437, 0.0, 9.418], [-8.046, 1.593, 9.285], [-11.264, 1.593, 9.285], [-1.609, 4.778, 9.285], [-4.828, 4.778, 9.285], [-8.046, -1.593, 9.285], [-11.264, -1.593, 9.285], [-1.609, 1.593, 9.285], [-4.828, 1.593, 9.285], [-8.046, -1.593, 7.216], [-11.264, -1.593, 7.216], [-1.609, 1.593, 7.216], [-4.828, 1.593, 7.216], [-8.046, 1.593, 7.216], [-11.264, 1.593, 7.216], [-1.609, 4.778, 7.216], [-4.828, 4.778, 7.216], [-6.437, 0.0, 7.05], [-9.655, 0.0, 7.05], [0.0, 3.185, 7.05], [-3.218, 3.185, 7.05], [-6.437, 3.185, 7.05], [-9.655, 3.185, 7.05], [0.0, 6.371, 7.05], [-3.218, 0.0, 7.05]]}}, {"contact_thickness": "5 planes", "contact_strains": [0.0081, -0.0022], "area_A2": 82.01, "weight": 0.5, "values": {"electron_barrier_eV": 0.3, "hole_barrier_eV": 1.686, "work_function_of_slab_underside_eV": 2.27, "vacuum_level_change_on_adding_sheet_eV": 2.92, "rigid_work_of_separation_J_per_m2": 2.062, "spacing_between_outer_planes_A": 2.606}, "largest_force_eV_per_A": 0.008, "structure_from_learned_potential": {"cell_A": [[-0.0, 6.371, 0.0], [-12.873, -3.185, 0.0], [0.0, 0.0, 28.72]], "symbols": ["Zr", "S", "S", "Zr", "S", "S", "Zr", "S", "S", "Zr", "S", "S", "Zr", "S", "S", "Zr", "S", "S", "Zr", "S", "S", "Hf", "Hf", "Hf", "Hf", "Hf", "Hf", "Hf", "Hf", "N", "N", "N", "N", "N", "N", "N", "N", "Hf", "Hf", "Hf", "Hf", "Hf", "Hf", "Hf", "Hf", "N", "N", "N", "N", "N", "N", "N", "N", "Hf", "Hf", "Hf", "Hf", "Hf", "Hf", "Hf", "Hf", "N", "N", "N", "N", "N", "N", "N", "N", "Hf", "Hf", "Hf", "Hf", "Hf", "Hf", "Hf", "Hf", "N", "N", "N", "N", "N", "N", "N", "N", "Hf", "Hf", "Hf", "Hf", "Hf", "Hf", "Hf", "Hf", "N", "N", "N", "N", "N", "N", "N", "N"], "positions_A": [[-11.254, -1.062, 20.318], [-11.255, 1.1, 21.676], [-9.436, -0.022, 18.766], [-7.562, -1.061, 20.315], [-7.599, 1.089, 21.697], [-5.795, 0.009, 18.759], [-9.415, 2.136, 20.236], [-9.414, 4.228, 21.705], [-7.513, 3.217, 18.726], [-3.892, -1.055, 20.287], [-3.911, 1.065, 21.72], [-2.12, 0.032, 18.724], [-5.743, 2.13, 20.289], [-5.724, 4.252, 21.719], [-3.841, 3.194, 18.761], [-0.22, -1.05, 20.235], [-0.221, 1.042, 21.705], [1.62, 0.04, 18.695], [-2.071, 2.123, 20.316], [-2.037, 4.275, 21.696], [-0.201, 3.163, 18.767], [0.027, 0.0, 16.159], [-3.166, -0.0, 16.163], [-6.391, 0.0, 16.156], [-9.635, 0.002, 16.151], [-0.016, 3.186, 16.151], [-3.261, 3.185, 16.157], [-6.488, 3.185, 16.162], [-9.683, 3.185, 16.159], [-11.262, -1.57, 16.069], [-1.602, 1.606, 16.08], [-4.824, 1.592, 16.093], [-8.046, 1.581, 16.089], [-11.262, 1.573, 16.082], [-1.604, 4.766, 16.088], [-4.826, 4.776, 16.093], [-8.047, -1.58, 16.081], [-11.264, 1.593, 13.856], [-1.609, 4.778, 13.856], [-4.828, 4.778, 13.856], [-8.046, -1.593, 13.856], [-11.264, -1.593, 13.856], [-1.609, 1.593, 13.856], [-4.828, 1.593, 13.856], [-8.046, 1.593, 13.856], [-9.655, 3.185, 13.939], [-12.873, -3.185, 13.939], [-3.218, 0.0, 13.939], [-6.437, 0.0, 13.939], [-9.655, 0.0, 13.939], [-12.873, 0.0, 13.939], [-3.218, 3.185, 13.939], [-6.437, 3.185, 13.939], [-9.655, 0.0, 11.614], [0.0, 3.185, 11.614], [-3.218, 3.185, 11.614], [-6.437, 3.185, 11.614], [-9.655, 3.185, 11.614], [0.0, 0.0, 11.614], [-3.218, 0.0, 11.614], [-6.437, 0.0, 11.614], [-8.046, 1.593, 11.6], [-11.264, 1.593, 11.6], [-1.609, 4.778, 11.6], [-4.828, 4.778, 11.6], [-8.046, -1.593, 11.6], [-11.264, -1.593, 11.6], [-1.609, 1.593, 11.6], [-4.828, 1.593, 11.6], [-8.046, -1.593, 9.361], [-11.264, -1.593, 9.361], [-1.609, 1.593, 9.361], [-4.828, 1.593, 9.361], [-8.046, 1.593, 9.361], [-11.264, 1.593, 9.361], [-1.609, 4.778, 9.361], [-4.828, 4.778, 9.361], [-6.437, 0.0, 9.338], [-9.655, 0.0, 9.338], [0.0, 3.185, 9.338], [-3.218, 3.185, 9.338], [-6.437, 3.185, 9.338], [-9.655, 3.185, 9.338], [0.0, 6.371, 9.338], [-3.218, 0.0, 9.338], [-6.437, 3.185, 7.199], [-9.655, 3.185, 7.199], [0.0, 0.0, 7.199], [-3.218, 0.0, 7.199], [-6.437, 0.0, 7.199], [-9.655, 0.0, 7.199], [0.0, 3.185, 7.199], [-3.218, 3.185, 7.199], [-4.828, 4.778, 7.0], [-8.046, -1.593, 7.0], [-11.264, -1.593, 7.0], [-1.609, 1.593, 7.0], [-4.828, 1.593, 7.0], [-8.046, 1.593, 7.0], [-11.264, 1.593, 7.0], [-1.609, 4.778, 7.0]]}, "structure_after_dft": {"cell_A": [[-0.0, 6.371, 0.0], [-12.873, -3.185, 0.0], [0.0, 0.0, 28.72]], "symbols": ["Zr", "S", "S", "Zr", "S", "S", "Zr", "S", "S", "Zr", "S", "S", "Zr", "S", "S", "Zr", "S", "S", "Zr", "S", "S", "Hf", "Hf", "Hf", "Hf", "Hf", "Hf", "Hf", "Hf", "N", "N", "N", "N", "N", "N", "N", "N", "Hf", "Hf", "Hf", "Hf", "Hf", "Hf", "Hf", "Hf", "N", "N", "N", "N", "N", "N", "N", "N", "Hf", "Hf", "Hf", "Hf", "Hf", "Hf", "Hf", "Hf", "N", "N", "N", "N", "N", "N", "N", "N", "Hf", "Hf", "Hf", "Hf", "Hf", "Hf", "Hf", "Hf", "N", "N", "N", "N", "N", "N", "N", "N", "Hf", "Hf", "Hf", "Hf", "Hf", "Hf", "Hf", "Hf", "N", "N", "N", "N", "N", "N", "N", "N"], "positions_A": [[-11.254, -1.07, 20.301], [-11.257, 1.095, 21.656], [-9.427, -0.028, 18.75], [-7.564, -1.07, 20.31], [-7.605, 1.087, 21.684], [-5.787, 0.005, 18.752], [-9.425, 2.129, 20.204], [-9.418, 4.228, 21.688], [-7.509, 3.216, 18.715], [-3.884, -1.064, 20.282], [-3.91, 1.066, 21.71], [-2.126, 0.031, 18.713], [-5.753, 2.121, 20.283], [-5.727, 4.252, 21.711], [-3.85, 3.19, 18.752], [-0.213, -1.057, 20.202], [-0.22, 1.042, 21.686], [1.621, 0.041, 18.67], [-2.072, 2.116, 20.309], [-2.033, 4.272, 21.683], [-0.21, 3.156, 18.749], [0.026, -0.002, 16.143], [-3.172, 0.0, 16.155], [-6.402, 0.002, 16.156], [-9.643, 0.002, 16.15], [-0.011, 3.188, 16.149], [-3.252, 3.186, 16.156], [-6.483, 3.186, 16.155], [-9.684, 3.184, 16.144], [-11.264, -1.565, 16.082], [-1.604, 1.608, 16.091], [-4.827, 1.593, 16.101], [-8.049, 1.58, 16.098], [-11.265, 1.57, 16.092], [-1.607, 4.765, 16.098], [-4.828, 4.778, 16.101], [-8.051, -1.578, 16.092], [-11.264, 1.593, 13.876], [-1.609, 4.778, 13.876], [-4.828, 4.778, 13.876], [-8.046, -1.593, 13.876], [-11.264, -1.593, 13.876], [-1.609, 1.593, 13.876], [-4.828, 1.593, 13.876], [-8.046, 1.593, 13.876], [-9.655, 3.185, 13.924], [-12.873, -3.185, 13.924], [-3.218, 0.0, 13.924], [-6.437, 0.0, 13.924], [-9.655, 0.0, 13.924], [-12.873, 0.0, 13.924], [-3.218, 3.185, 13.924], [-6.437, 3.185, 13.924], [-9.655, 0.0, 11.63], [0.0, 3.185, 11.63], [-3.218, 3.185, 11.63], [-6.437, 3.185, 11.63], [-9.655, 3.185, 11.63], [0.0, 0.0, 11.63], [-3.218, 0.0, 11.63], [-6.437, 0.0, 11.63], [-8.046, 1.593, 11.62], [-11.264, 1.593, 11.62], [-1.609, 4.778, 11.62], [-4.828, 4.778, 11.62], [-8.046, -1.593, 11.62], [-11.264, -1.593, 11.62], [-1.609, 1.593, 11.62], [-4.828, 1.593, 11.62], [-8.046, -1.593, 9.37], [-11.264, -1.593, 9.37], [-1.609, 1.593, 9.37], [-4.828, 1.593, 9.37], [-8.046, 1.593, 9.37], [-11.264, 1.593, 9.37], [-1.609, 4.778, 9.37], [-4.828, 4.778, 9.37], [-6.437, 0.0, 9.376], [-9.655, 0.0, 9.376], [0.0, 3.185, 9.376], [-3.218, 3.185, 9.376], [-6.437, 3.185, 9.376], [-9.655, 3.185, 9.376], [0.0, 6.371, 9.376], [-3.218, 0.0, 9.376], [-6.437, 3.185, 7.226], [-9.655, 3.185, 7.226], [0.0, 0.0, 7.226], [-3.218, 0.0, 7.226], [-6.437, 0.0, 7.226], [-9.655, 0.0, 7.226], [0.0, 3.185, 7.226], [-3.218, 3.185, 7.226], [-4.828, 4.778, 7.037], [-8.046, -1.593, 7.037], [-11.264, -1.593, 7.037], [-1.609, 1.593, 7.037], [-4.828, 1.593, 7.037], [-8.046, 1.593, 7.037], [-11.264, 1.593, 7.037], [-1.609, 4.778, 7.037]]}}], "notes_on_the_results": {"notes": ["the sheet is bound by over 2 J/m², so mixed states probably fill its gap, and the barriers only say where the free sheet's edges would lie"]}, "run_times": ["starting structure from the learned potential PET-MAD, 2 runs (85 to 101 atoms): 40 to 45 s each on 16 vCPUs (AMD EPYC).", "r²SCAN+rVV10 relaxation in our DFT code (85 atoms): 844 s on 16 vCPUs (AMD EPYC).", "r²SCAN+rVV10 single point in our DFT code, 2 runs (85 to 101 atoms): 169 to 205 s each on 60 vCPUs (AMD EPYC).", "r²SCAN+rVV10 single points on the whole and its two parts in our DFT code (85 atoms): 267 s on 16 vCPUs (AMD EPYC).", "r²SCAN+rVV10 relaxation in our DFT code (101 atoms): 355 s on 60 vCPUs (AMD EPYC).", "r²SCAN+rVV10 single points on the whole and its two parts in our DFT code (101 atoms): 287 s on 60 vCPUs (Intel Xeon)."]}